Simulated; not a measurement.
{"formula": "Sr3EuIrO6", "space_group": "R-3c", "property": "effective masses", "method": {"name": "r²SCAN without spin–orbit coupling or phonons, as the bare bands' conductivity masses, averaged over each edge's carriers at 300 K", "program": "The DFT code and BoltzTraP2 26.3.1"}, "notes": ["A carrier's mass is the harmonic mean over directions.", "The distance to the next band is the least at one k-point, among the states within 0.1 eV of the edge.", "Spin–orbit coupling on its heavy atoms can change the masses markedly.", "The moments are held in their order, which a real crystal may have lost at 300 K. Another order, even of nearly the same energy, can halve or double a heavy mass.", "Values are capped at 50 mₑ. A heavier mass is only rough, and the interpolation's noise can make it far too light.", "Coordinates of k are in the reciprocal axes of the conventional cell.", "The remaining notes are on the crystal's structure and ground state.", "r²SCAN puts Eu's filled 4f levels too high, which narrows the gap of a compound of divalent Eu or closes it, and its volume can be 5% too small. It also binds trivalent Eu too weakly, by about 0.6 eV for each Eu atom beyond its usual error, in our test against measurement.", "The ground state's two gaps alone don't show whether spin–orbit coupling has inverted the bands.", "Beside the open 4f shell of trivalent Ce, Eu or Yb, the gap in r²SCAN usually opens at the 4f levels, and was 4 to 8 times too narrow in our tests on five oxides.", "r²SCAN can choose the wrong magnetic order, or give one to a crystal that really has none."], "caution": "Some of these results are doubtful; see the notes after them.", "values": {"electron_mass_mₑ": 14, "electron_masses_by_direction_mₑ": {"in the ab plane": "over 50", "along c": 5.2}, "electron_density_of_states_mass_mₑ": 20, "effective_density_of_conduction_states_at_300_K_per_cm3": 2.2e+21, "conduction_bottom_at": "near k = (0, 0, 0.65)", "distance_to_the_next_conduction_band_of_its_spin_eV": 2.39, "hole_mass_mₑ": 3.7, "hole_masses_by_direction_mₑ": {"in the ab plane": 3.5, "along c": 4.5}, "hole_density_of_states_mass_mₑ": 7.7, "effective_density_of_valence_states_at_300_K_per_cm3": 5.3e+20, "valence_top_at": "zone-boundary point k = (0.5, 0.5, 0)", "distance_to_the_next_valence_band_of_its_spin_eV": 0.0}, "structure": {"cell": {"a": 9.804, "c": 11.527}, "sites": [["Sr", "18e", 0.3684, 0, 0.25], ["Eu", "6a", 0, 0, 0.25], ["Ir", "6b", 0, 0, 0], ["O", "36f", 0.0246, 0.1825, 0.3925]], "relaxed_in": "r²SCAN", "starting_structure": "a guess, made by putting other elements into another crystal's structure, and relaxing or resizing it with learned potentials"}, "ground_state": {"method": "r²SCAN", "program": "dft", "energy_above_hull_meV_per_atom": 0, "magnetic_order": "antiferromagnetic"}, "notes_on_the_results": {"notes": ["Electrons, whose edge lies at a point near k = (0, 0, 0.65): 74 mₑ in the ab plane and 5.18 along c, with a harmonic mean of 13.6. Their density-of-states mass, with all bands and valleys, is 19.8 mₑ. At the edge's own wavevector, the next band of its spin lies 2.69 eV higher. Among the states within 0.1 eV of the edge, that vertical distance falls to about 2.39 eV.", "The gap of these bands, 0.19 eV, is well under HSE06's, 1.65, so their edges may be other states than the real ones, or have other shapes.", "The remaining notes are on the crystal's structure and ground state.", "Its Eu has a moment of about 6 μB, which marks it as trivalent, or nearly so. The real trivalent ion has no moment in its ground state, since its orbital moment, which is left out here, cancels its spin. r²SCAN also puts its one empty majority-spin 4f level at or just above the Fermi level, which closes any real gap or makes it far too narrow."], "on_the_method": {"known_error": "We have no test on magnets or on bands as narrow as its electrons' and holes', whose masses depend strongly on the functional, and whose real carriers often hop as small polarons."}}, "run_times": {"this_property": ["r²SCAN single point with band energies, 5 runs (22 atoms, 128 k-points, spin-polarised): from 72 s (bands at 28 k-points) to 5.7 min (bands at 320 k-points) on 16 vCPUs (Intel Xeon), summing to 14 min.", "BoltzTraP2, band interpolation and Boltzmann transport (22 atoms, 10 bands, 267 irreducible k-points): 5 s on 4 vCPUs (AMD EPYC).", "Together these used 3.6 vCPU-hours."]}}